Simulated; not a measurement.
{"formula": "Na3MnSiO4(BO3)", "space_group": "P2_1/m", "property": "Bader charges", "method": {"name": "r²SCAN+U (U = 1.7 eV on Mn), with Bader's analysis of the density", "program": "our DFT code", "known_error": "In our tests on over 100 crystals, our DFT code's and VASP's mean charges of an element differed by 0.01 e in the median, and by about 0.3 e at most, in perchlorates, where our DFT code's match a calculation with all the electrons."}, "notes": ["Sites are numbered by element in the order of the structure's list, and are given only where an element's atoms differ by 0.05 e or more.", "A Bader charge is not an oxidation state: in a salt it's usually smaller, and in an alloy it also counts how the atoms share the space.", "Our own script averages the atoms' charges, and gives any maximum of the density on a bond between two like atoms of a non-metal or metalloid to those atoms.", "The remaining notes are on the crystal's structure and ground state.", "In our tests on oxides, the gap in r²SCAN with a U missed measured ones by 0.5 eV on average, and was about as often too wide as too narrow.", "r²SCAN+U can choose the wrong magnetic order, or give one to a crystal that really has none."], "structure": {"cell": {"a": 5.191, "b": 6.37, "c": 8.824, "beta": 92.36}, "sites": [["Na", "2e", 0.2289, 0.25, 0.0817], ["Na", "4f", 0.2542, 0.5112, 0.7358], ["Mn", "2e", 0.7838, 0.25, 0.6671], ["Si", "2e", 0.2789, 0.25, 0.4289], ["B", "2e", 0.7221, 0.25, 0.9318], ["O", "2e", 0.108, 0.25, 0.5768], ["O", "2e", 0.5284, 0.25, 0.8169], ["O", "2e", 0.5864, 0.25, 0.4801], ["O", "2e", 0.6856, 0.25, 0.0796], ["O", "2e", 0.9609, 0.25, 0.8646], ["O", "4f", 0.2145, 0.0506, 0.3171]], "relaxed_in": "r²SCAN+U (U = 1.7 eV on Mn)", "starting_structure": "a calculated one from the Materials Project"}, "values": {"mean_charges_e": {"Na": 0.89, "Mn": 2.06, "Si": 3.31, "B": 2.39, "O": -1.49}, "charges_of_unlike_sites_e": {"O1": -1.51, "O2": -1.41, "O3": -1.49, "O4": -1.63, "O5": -1.43, "O6": -1.49}, "mean_basin_volumes_Å3": {"Na": 8.4, "Mn": 6.8, "Si": 2.8, "B": 1.7, "O": 15.6}}, "ground_state": {"method": "r²SCAN+U", "program": "our DFT code", "energy_above_hull_meV_per_atom": 16, "magnetic_order": "antiferromagnetic"}, "run_times": {"this_property": ["Our DFT code, r²SCAN+U single point with Bader charges (52 atoms, 60 k-points, spin-polarised): 93 s on 16 vCPUs (Intel Xeon)."]}}